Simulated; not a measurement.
{"formula": "V4GaAsN2", "space_group": "P-6m2", "property": "relaxed structure and formation energy", "method": {"name": "r²SCAN", "program": "dft", "known_error": "On magnetic metals in our tests, it missed measured formation enthalpies by 0.08 eV per atom and volumes by 2% on average. Its competing phases and elements may have used any of our builds. Put on one zero, their energies agreed within 0.13 meV per atom in nine of ten, but about one magnetic run in fifty ended in another state."}, "notes": ["A learned potential took the relaxation's first steps, and DFT finished it. No distortion of lower symmetry was looked for, except any that an order of spins or orbitals brings, so the crystal may be unstable against one.", "The hull is built from a list of measured and predicted phases of these elements, in the same method. Most of those were relaxed by a learned potential and then loosely by DFT, which in a few left the potential's cell as it was.", "In our tests the cohesive energies of 22 transition metals missed by 0.4 eV per atom on average, and a compound carries its elements' errors in proportion.", "The states at the Fermi level are averaged over about 0.1 eV.", "A label such as V1 counts that element's sites, in the structure's order.", "The formation energy is relative to bcc V, α-Ga, black As (not its usual form) and N₂ molecules.", "Our list of phases has no other structure of this formula, so none was compared.", "r²SCAN can give a metal moments that are too large, or that the real one lacks, and can choose the wrong order."], "caution": "Some of these results are doubtful; see the notes after them.", "values": {"formation_energy_eV_per_atom": -0.843, "energy_above_hull_meV_per_atom": 95, "cohesive_energy_eV_per_atom": 5.09, "band_gap_eV": 0.0, "states_at_fermi_level_per_eV_per_atom": 0.55, "unenhanced_sommerfeld_coefficient_mJ_per_K2_per_mol_of_atoms": 1.29, "density_g_per_cm3": 6.6, "volume_Å3_per_atom": 11.83, "magnetic_order": "ferrimagnetic", "kind_of_order_is_decided_in_this_method": false, "net_moment_μB_per_formula_unit": 0.41, "dimensions_of_bonding": 3, "is_polar": false, "nearest_neighbours_Å": {"V–N": 2.01, "V–As": 2.55, "V–Ga": 2.72}, "neighbours": {"V1": "3 N at 2.03 Å, 3 As at 2.55 Å and 9 V (3 at 2.70 and 6 at 3.01 Å) [VN₃As₃ octahedron, angles 72 to 96°]", "V2": "3 N at 2.01 Å, 9 V (3 at 2.70 and 6 at 3.01 Å) and 3 Ga at 2.72 Å", "Ga": "6 V at 2.72 Å and 6 Ga at 3.01 Å [anticuboctahedron]", "As": "6 V at 2.55 Å and 6 As at 3.01 Å", "N": "6 V (3 at 2.01 and 3 at 2.03 Å)"}, "lowest_mixture_of_other_formulas": [{"formula": "VN", "space_group": "P-6m2", "share_of_atoms": 0.35, "formation_energy_eV_per_atom": -1.355, "structure_is_from": "the Materials Project"}, {"formula": "VAs", "space_group": "Cmcm", "share_of_atoms": 0.25, "formation_energy_eV_per_atom": -0.658, "structure_is_from": "the Materials Project"}, {"formula": "V2N", "space_group": "P-31m", "share_of_atoms": 0.225, "formation_energy_eV_per_atom": -1.094, "structure_is_from": "the Materials Project"}, {"formula": "V2Ga5", "space_group": "P4/mbm", "share_of_atoms": 0.175, "formation_energy_eV_per_atom": -0.305, "structure_is_from": "the Materials Project"}], "energy_above_that_mixture_meV_per_atom": 95}, "structure": {"cell": {"a": 3.015, "c": 12.026}, "sites": [["V", "2g", 0, 0, 0.3448], ["V", "2h", "1/3", "2/3", 0.1733], ["Ga", "1a", 0, 0, 0], ["As", "1d", "1/3", "2/3", 0.5], ["N", "2i", "2/3", "1/3", 0.2576]], "relaxed_in": "r²SCAN", "before_relaxation": {"source": "a calculated one from the Open Quantum Materials Database", "space_group": "P-6m2", "cell": {"a": 2.994, "c": 12.085}, "sites": [["V", "2g", 0, 0, 0.3441], ["V", "2h", "1/3", "2/3", 0.1726], ["Ga", "1a", 0, 0, 0], ["As", "1d", "1/3", "2/3", 0.5], ["N", "2i", "2/3", "1/3", 0.2567]]}}, "notes_on_the_results": {"notes": ["Through its 3 As and 3 N, V1 shares a face with 1 V, edges with 9 V, and corners with 9 V (V–N/As–V 140 to 179°). Through its 3 N, V2 shares edges with 3 V, and corners with 9 V (V–N–V 97 to 179°). That count leaves out Ga.", "The magnetic order is undecided, since the lowest states are too close to rank with confidence."]}, "run_times": {"relaxation_and_ground_state": ["The learned potential PET-OMat, first guess at the structure, which DFT may not use (8 atoms): 8 s on 4 vCPUs (AMD EPYC).", "r²SCAN single point (8 atoms, 128 k-points, spin-polarised): 55 s on 4 vCPUs (AMD EPYC).", "r²SCAN relaxation, 4 runs (spin-polarised): from 19 s (8 atoms, 576 k-points, 6 steps) to 65 s (16 atoms, 288 k-points, 8 steps) on 16 vCPUs (Intel Xeon), summing to 2.6 min.", "r²SCAN single point, 11 runs: from 6 s (8 atoms, 676 k-points, light settings) to 25 s (16 atoms, 338 k-points, spin-polarised, light settings) on 4 vCPUs (AMD EPYC), summing to 3.0 min.", "r²SCAN single point, 10 runs (16 atoms, spin-polarised): from 12 s (392 k-points, light settings) to 57 s (462 k-points) on 16 vCPUs, summing to 5.7 min.", "r²SCAN single point with band energies (8 atoms, 1,024 k-points, bands at 216 k-points, spin-polarised): 26 s on 16 vCPUs (Intel Xeon).", "Together these used 2.6 vCPU-hours."]}}